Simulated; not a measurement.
{"formula": "InGa3O6", "space_group": "Cm", "property": "surface energy and band edges", "of": {"face": "(1 0 -1)", "terminations": ["half a plane of O, with O at 0.94 Å and GaO at 1.44 Å beneath it as cut", "half a plane of O, with O at 0.54 Å and O at 0.87 Å beneath it as cut"]}, "method": {"name": "r²SCAN on a slab", "program": "dft"}, "notes": ["The cut leaves half of one plane on each side, and a face that ends in a whole plane can have very different values.", "The cut breaks 5.6 Ga–O (1.92 to 1.95 Å) and 4.2 In–O (2.12 to 2.18 Å) bonds per nm², for the two new faces together.", "The slab's two sides differ, so its energy and stress are their means, and any pair of numbers is in the order of the terminations.", "The slab is bare and stoichiometric. A learned potential (PET-OMat) chose its cut.", "The remaining notes are on the crystal's structure and ground state.", "The gap of an oxide of Zn, Cd, In or tetravalent Sn in r²SCAN is often half the real one."], "caution": "Some of these results are doubtful; see the notes after them.", "structure": {"cell": {"a": 11.506, "b": 3.174, "c": 6.763, "beta": 109.02}, "sites": [["In", "2a", 0, 0, 0], ["Ga", "2a", 0.2506, 0, 0.656], ["Ga", "2a", 0.4943, 0, 0.5226], ["Ga", "2a", 0.7876, 0, 0.2452], ["O", "2a", 0.3602, 0, 0.9164], ["O", "2a", 0.3065, 0, 0.4133], ["O", "2a", 0.6669, 0, 0.5822], ["O", "2a", 0.6329, 0, 0.074], ["O", "2a", 0.9572, 0, 0.291], ["O", "2a", 0.9924, 0, 0.6826]], "relaxed_in": "r²SCAN", "starting_structure": "a calculated one from the Alexandria database", "slab": {"atoms": 120, "thickness_A": 19.6, "surface_cell": {"a": 6.35, "b": 11.29, "gamma": 90.0}}}, "values": {"mean_surface_energy_J_per_m2": null, "ionisation_energy_eV": null, "electron_affinity_eV": null}, "ground_state": {"method": "r²SCAN", "program": "dft", "energy_above_hull_meV_per_atom": 96, "magnetic_order": "none"}, "notes_on_the_results": {"notes": ["As cut, the slab has an electric field inside, from a polar cut or from charge that passes between its sides, and it wasn't relaxed. Another termination of this face needn't have one. Such a field tilts a slab's levels, and makes its energy depend on its thickness. So its figures are unreliable, and none is given as a value.", "The remaining notes are on the crystal's structure and ground state.", "The crystal's relaxation moved far from the starting structure."], "on_the_method": {"known_error": "None applies, since it gives no value."}}, "run_times": {"this_property": ["The learned potential PET-OMat, first guess at the structure, which DFT may not use (10 atoms): 10 s on 4 vCPUs (Intel Xeon).", "The learned potential PET-OMat, screening and relaxations of candidate slabs, 6 runs (at most 128 atoms): from 89 s (1 face) to 5.6 min (13 faces) on 16 vCPUs (Intel Xeon), summing to 15 min.", "r²SCAN single point, 24 runs: from 16 s (20 atoms, 72 k-points) to 6.3 min (120 atoms, 40 k-points, cell with vacuum) on 16 vCPUs (AMD EPYC), summing to 40 min.", "r²SCAN single point, 8 runs: from 13 s (10 atoms, 112 k-points) to 3.2 min (10 atoms, 1,800 k-points) on 4 vCPUs, summing to 5.4 min.", "r²SCAN single point with band energies, 2 runs (10 atoms, bands at 1 k-point): 7 s (96 k-points) and 8 s (60 k-points) on 4 vCPUs (AMD EPYC).", "HSE06 single point with band energies (10 atoms, 96 k-points, bands at 3 k-points): 16 s on 16 vCPUs (AMD EPYC).", "Together these used 15 vCPU-hours.", "These runs were for 8 cuts of its faces together."]}}